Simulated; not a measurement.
{"fragment": "SiH4", "formula": "SiH4", "covered_by": "F*, 8 in the cell, or 7.8 a nm²", "face": "Ir(111)", "about": "Part of a network of reactions for the thermal atomic layer deposition of Ir on itself. The slab was cut from the crystal at rev-vdW-DF2's lattice (a = 3.859 Å), and is 11.1 Å thick, with its lowest 67% of atoms held. In rev-vdW-DF2's tests of this slab with Cl, CO and an adatom, a finer k-mesh than the energies' moved an energy of adsorption by up to 0.02 eV (1.0%), a wider cell (where the site was the same) by 0.05 eV (2.3%), and more held layers by 0.06 eV (2.9%), where the percentages are of those energies' mean size.", "method": "Plane-wave PAW DFT in our DFT code. rev-vdW-DF2 made the structures and vibrations, from starts that learned potentials proposed, and r²SCAN+rVV10, optB88-vdW and RPBE are single points on those structures. optB88-vdW is close kin to rev-vdW-DF2, so their agreement shows little. RPBE has no dispersion, so it binds large fragments too weakly, to the slab and to each other. A star marks what is adsorbed. Energies are electronic, with no zero-point energy unless they say so. PET-MAD ran with D3 dispersion. The slab is Ir96, with its lowest 64 atoms held, in a cell of 1.03 nm² by 32.5 Å, with a dipole correction. Its k-mesh is 2×2 shifted for structures and 3×3 shifted for energies, which are extrapolated from a Gaussian smearing of 0.2 eV. Each energy had a search for lower electronic states. rev-vdW-DF2's also tested for a magnet, and the other methods have spin only where it found one. In a bond or a structure the slab's atoms are marked (s) and the layer's (l), and z is from the slab's highest atom under the layer alone. Atoms count as bonded within 1.22 times the sum of their covalent radii plus 0.1 Å, and hollows of different stacking aren't told apart. Wavenumbers are with the slab held still, so by the reduced mass the stretch of a bond to one of its atoms is too low, by up to about half where that atom is much the lighter. The layer is held still too, so the stretch of a heavy atom's bond to one of its light atoms can be several times too low. The layer's copies are spectators, and whatever the equation names is added to them. Every structure has that same count, which stay whole on the slab but are arranged anew, and its energy is taken against the layer alone, as its own search arranged it, which needn't be the lowest way. What is added can squeeze the spectators into the rest of a small cell, which can cost more than on a wide face at this coverage. Only a metal atom that is added, bare or in a complex, may bond to spectators, and not if one of its ligands is their like. Any other bond to one counts as another species, and so as another step. Whether such a layer would form, or last at a process's temperature, isn't tested here.", "the_layer_alone_in_rev-vdW-DF2": {"copies_by_their_bonds": {"F to 1 Ir": 8}}, "known_errors": ["Against 9 binding energies of H, O and small molecules on Ru, Rh and Ir, derived from measurements, the mean absolute error was 0.33 eV (29% of the mean size) in rev-vdW-DF2, 0.49 (43%) in r²SCAN+rVV10, 0.33 (29%) in optB88-vdW and 0.29 (25%) in RPBE. In rev-vdW-DF2, all of them were too strong. RPBE's error is mostly that of NH₃ and two alkanes, which it binds too weakly or not at all. In rev-vdW-DF2, 7 differences between them of over 0.2 eV (0.61 on average) were 25% off, and 100% had the right sign. So rev-vdW-DF2 missed our pass mark (0.2 eV and 25%, with differences under 50% off and 85% right in sign). Trends between faces are barely tested. No measured case had a halogen, a precursor or a large ligand, or was on Mo or a compound.", "That check is of clean faces. Among spectators only two values were checked, water's binding among O on Ru and CO's barrier to burning among O on Rh (with 0.44 of a layer, against the measured 0.5), and the mean absolute error was 0.18 eV (20% of the mean size) in rev-vdW-DF2, 0.33 (37%) in r²SCAN+rVV10, 0.18 (21%) in optB88-vdW and 0.27 (30%) in RPBE. These are too few for a pass.", "A lower arrangement may exist. A fragment that is no step's reactant has seldom had such a start.", "Of 161 random states and tops on covered faces, a search twice as long from another seed found one lower by over 0.1 eV for 29 (18%), by 1.12 eV at most, and only a higher one for 25. It found one for 1 of the 2 that had none.", "In 14 random cases with no spin in the narrower cells, VASP's r²SCAN+rVV10 gave the saddles' heights over their two ends within 0.008 eV of this program's on average (1.0% of their mean size), and 0.04 eV at worst."], "search": "The learned potential PET-MAD relaxed 56 starts, and then 32 changes to the lowest. The starts brought the free molecule down onto the layer or into a hole in it, so a lower form may lie behind a barrier. Some were set aside, as it broke up (49 starts); a spectator rose out of contact with the slab (3 starts). Another learned potential relaxed the lowest again. DFT relaxed 5 of the proposed structures.", "reaction": "SiH4(g) → SiH4*", "its_energy_eV": {"covered": {"rev-vdW-DF2": -0.15, "r²SCAN+rVV10": -0.18, "optB88-vdW": -0.22, "RPBE": 0.05, "range": "0.27 eV, 180% of their mean size (0.07 eV without RPBE)", "signs": "differ, but only by RPBE's"}}, "in_rev-vdW-DF2": {"bonded": "it lies clear of the slab", "bonds_to_the_slab_Å": "none, and the nearest contact is 4.68 Å", "own_bonds_Å": {"Si1–H2": 1.49, "Si1–H3": 1.49, "Si1–H4": 1.49, "Si1–H5": 1.49}, "bader_charge_e": 0.03, "bader_charges_e": {"Si1": 2.62, "H2": -0.64, "H3": -0.66, "H4": -0.64, "H5": -0.65}, "work_function_eV": {"the_layer_alone": 7.64, "with_it": 7.68}, "wavenumbers_cm-1": "23 24 53 64 119 133 878 880 881 943 945 2159 2165 2179 2183", "to_the_nearest_spectators_Å": ["H4–F(l) 3.20", "H2–F(l) 3.28", "Si1–F(l) 3.36"], "structure_Å": "Si1 0.00 0.00 4.96; H2 -1.25 -0.65 4.48; H3 0.04 -0.05 6.45; H4 0.04 1.42 4.51; H5 1.18 -0.73 4.42; F(l) -0.38 3.25 1.91; F(l) -3.11 -1.48 1.91; F(l) 1.15 0.79 1.90"}, "notes": ["On the clean face it relaxed to SiH* + 3 H*."], "doubts": ["Some of these results are doubtful; see the notes after them."], "notes_on_the_results": {"doubts": ["In rev-vdW-DF2 4 of 5 starts of SiH4* didn't stay as they were. The lowest of those became SiH* + 3 H*, 4.26 eV below the given state, which may be short-lived.", "On PET-MAD 52 of 56 starts of SiH4* broke up, so it may split where it reaches the slab, as most of those starts put it in a ready hole in the layer. Its state is only the lowest that stayed whole."]}, "run_times": ["a search for a fragment's layers with the learned potential PET-MAD (118 atoms): 2,085 s on 16 vCPUs (AMD EPYC).", "anneals by molecular dynamics, and relaxations with a learned potential, and not DFT (104 atoms): 139 s on one shared H100.", "relaxations with a learned potential, and not DFT, 2 runs (104 to 109 atoms): 1 to 2 s each on one shared H100.", "rev-vdW-DF2 relaxation of a slab in our DFT code, 9 runs (104 to 109 atoms): 63 to 899 s each on 16 vCPUs (AMD EPYC, Intel Xeon).", "rev-vdW-DF2 single point on a slab in our DFT code, with a search for lower electronic states, 4 runs (104 to 109 atoms): 77 to 845 s each on 16 vCPUs (AMD EPYC, Intel Xeon).", "a search for a fragment's poses with the learned potential PET-MAD (101 atoms): 198 s on 16 vCPUs (AMD EPYC).", "a search for a fragment's poses among spectators with the learned potential PET-MAD (109 atoms): 667 s on 16 vCPUs (AMD EPYC).", "r²SCAN+rVV10 single point on a slab in our DFT code, with a search for lower electronic states, 2 runs (104 to 109 atoms): 419 to 509 s each on 16 vCPUs (Intel Xeon).", "optB88-vdW single point on a slab in our DFT code, with a search for lower electronic states, 2 runs (104 to 109 atoms): 93 to 211 s each on 16 vCPUs (AMD EPYC, Intel Xeon).", "RPBE single point on a slab in our DFT code, with a search for lower electronic states, 2 runs (104 to 109 atoms): 72 to 91 s each on 16 vCPUs (AMD EPYC).", "rev-vdW-DF2 force constants of an adsorbate by finite differences in our DFT code (109 atoms): 924 s on 16 vCPUs (AMD EPYC)."]}